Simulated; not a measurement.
{"pair": "He–Rb", "atomic_numbers": [2, 37], "series": ["Short-range repulsion between He and another atom", "Short-range repulsion between Rb and another atom"], "about": "The energy of two neutral atoms as they're pushed together, over that of the separate atoms in the same method. It sets how an ion scatters and slows in plasma etching, sputtering and implantation. Each value is that of the lowest electronic state found with the nuclei at rest. A real collision can be too fast to stay in that state, and can eject electrons, and in a solid the neighbours change the last few eV.", "method": "All-electron calculations in PySCF, spin-unrestricted, with scalar relativity (spin-free X2C), Gaussian nuclei, density fitting and no spin–orbit coupling. The basis is Dyall's uncontracted all-electron triple-zeta one, to which we added even-tempered diffuse functions, and d and f functions in its gaps. It has no counterpoise correction. Of the functionals, r²SCAN is the main one, and only ωB97M-V has a term for dispersion.", "search": "At each distance r²SCAN searched the spins and the numbers of filled σ, π, δ and φ orbitals, in the like double-zeta basis, with real orbitals and the symmetry C2v. It moved one electron at a time, tried the neighbouring distances' configurations and orbitals, and tried opposite spins on the two atoms. The other methods ranked up to twelve of its configurations within 2 eV of its lowest, in that basis. Its own lowest few and each of theirs were then run in the triple-zeta basis, where each method gives its lowest. They all start from r²SCAN's orbitals, so they can miss a state that it puts higher or lacks, as where Hartree–Fock would part the two spins further, or slide into another of the same symmetry. No solution's stability was tested, so one may be a saddle point, and too high. For each free atom, up to eight within 2 eV were run in every method. A d-block atom was also run from every high-spin filling of its s and d orbitals, and of their hybrids. Under about 100 eV, Hartree–Fock then made a like search of its own for the pair, and gives the lower of its two results. MP2 and CCSD(T) weren't run on that search's states.", "correlated_methods": "CCSD(T) is unrestricted MP2 in the triple-zeta basis, plus the difference between CCSD(T) and MP2 in the double-zeta one, without its highest empty orbitals. For the pair it's the lowest over the configurations that are lowest in r²SCAN, ωB97M-V or MP2. A run with an amplitude over 0.6 has broken down, and isn't counted, for the pair or for an atom. CCSD(T) also needs the same Hartree–Fock determinant in both bases. So under 100 eV it isn't given where a jump in the difference between their MP2 correlation energies suggests otherwise, as at about 0.2% of points. MP2 and CCSD(T) correlate the outer 29 of the 39 electrons, and are given only at distances where a gap still lies between those and the rest. In MP2 tests of four heavy pairs that freeze shallow shells, that raised the repulsion by up to 4% at 20 to 110 eV, and by up to 16% at a few eV.", "formulas": "ZBL, Kr–C and Molière aren't calculations of this pair. They're the general screened Coulomb formulas that simulators of sputtering and implantation use, with the last two on Firsov's screening length, as in SDTrimSP's manual (Mutzke et al., report IPP 2019-02).", "numerical_checks": "A sample of 89 pairs was searched again, about twice as widely. Atoms with open d shells are the hardest to search, and there is one such atom in 39 of those pairs, and two in 14. Of the sample's 1845 distances, the second search was over 0.05 eV lower at 5 (at worst by 0.08 eV, for Mg–La at 2.2 Å, or 4% of its energy of 2.11 eV), and the first at 4 (at worst by 0.12 eV, for Br–Zr at 2 Å, or 7.1% of its energy of -1.67 eV). At 24 test geometries of 12 pairs, a much finer grid, exact integrals on the same density, and dropping fewer nearly dependent functions each moved r²SCAN's repulsion by at most 0.004 eV, and at most 0.7%.", "lab_check": "This sort of pair hasn't been checked against measurements, which we have only for pairs of noble gases. Pairs of noble gases missed our check against 26 curves of 14 pairs, which were fitted to the scattering of fast beams between 1954 and 1974, and mostly come from one review (Leonas, Sov. Phys. Usp. 15, 266 (1973)). At the middles of those curves, from 0.4 to 78 eV, r²SCAN's closest approach is off by a mean 5.4% (the mark was 5%, the signed mean is +3.7% and the worst 13%), CCSD(T)'s by 5.4% and the ZBL formula's by 9.7%. In its changes between pairs, of a mean 0.61 Å, r²SCAN is off by 21% (the mark was a third), with the right sign in 219 of the 222 over 0.1 Å.", "free_atoms_in_r²SCAN": {"He": {"spin": 0, "highest_filled_level_eV": -16.54}, "Rb": {"spin": 1, "highest_filled_level_eV": -2.49}}, "energies_eV": [{"distance_Å": 0.07, "r²SCAN": 8899.1, "LDA": 8897.7, "PBE0": 8898.4, "ωB97M-V": 8898.9, "Hartree–Fock": 8900.2, "MP2": 8898.7, "CCSD(T)": 8898.6, "ZBL": 9139.2, "Kr–C": 9191.3, "Molière": 8749.3}, {"distance_Å": 0.1, "r²SCAN": 5216.8, "LDA": 5214.8, "PBE0": 5216.1, "ωB97M-V": 5216.6, "Hartree–Fock": 5218.1, "MP2": 5216.6, "CCSD(T)": 5216.4, "ZBL": 5361.0, "Kr–C": 5365.2, "Molière": 5123.3}, {"distance_Å": 0.125, "r²SCAN": 3630.1, "LDA": 3627.9, "PBE0": 3629.3, "ωB97M-V": 3629.9, "Hartree–Fock": 3631.3, "MP2": 3629.9, "CCSD(T)": 3629.7, "ZBL": 3742.8, "Kr–C": 3734.5, "Molière": 3573.0}, {"distance_Å": 0.15, "r²SCAN": 2635.9, "LDA": 2634.1, "PBE0": 2635.3, "ωB97M-V": 2635.7, "Hartree–Fock": 2636.9, "MP2": 2635.6, "CCSD(T)": 2635.4, "ZBL": 2742.2, "Kr–C": 2732.7, "Molière": 2618.2}, {"distance_Å": 0.2, "r²SCAN": 1517.6, "LDA": 1516.2, "PBE0": 1517.1, "ωB97M-V": 1517.4, "Hartree–Fock": 1518.3, "MP2": 1517.1, "CCSD(T)": 1517.0, "ZBL": 1615.6, "Kr–C": 1614.5, "Molière": 1553.6}, {"distance_Å": 0.25, "r²SCAN": 961.2, "LDA": 959.7, "PBE0": 960.8, "ωB97M-V": 961.1, "Hartree–Fock": 962.1, "MP2": 960.8, "CCSD(T)": 960.7, "ZBL": 1031.6, "Kr–C": 1038.9, "Molière": 1009.7}, {"distance_Å": 0.3, "r²SCAN": 657.6, "LDA": 655.7, "PBE0": 657.2, "ωB97M-V": 657.5, "Hartree–Fock": 659.0, "MP2": 657.3, "CCSD(T)": 657.3, "ZBL": 694.9, "Kr–C": 706.7, "Molière": 698.5}, {"distance_Å": 0.35, "r²SCAN": 475.2, "LDA": 473.0, "PBE0": 474.9, "ωB97M-V": 475.2, "Hartree–Fock": 477.1, "MP2": 475.1, "CCSD(T)": 475.1, "ZBL": 486.6, "Kr–C": 499.8, "Molière": 505.6}, {"distance_Å": 0.4, "r²SCAN": 354.2, "LDA": 352.0, "PBE0": 353.9, "ωB97M-V": 354.3, "Hartree–Fock": 356.4, "MP2": 354.3, "CCSD(T)": 354.4, "ZBL": 351.3, "Kr–C": 363.9, "Molière": 378.5}, {"distance_Å": 0.45, "r²SCAN": 267.7, "LDA": 265.7, "PBE0": 267.5, "ωB97M-V": 267.8, "Hartree–Fock": 269.9, "MP2": 267.8, "CCSD(T)": 267.9, "ZBL": 259.9, "Kr–C": 271.0, "Molière": 290.6}, {"distance_Å": 0.5, "r²SCAN": 204.0, "LDA": 202.3, "PBE0": 203.8, "ωB97M-V": 204.0, "Hartree–Fock": 205.9, "MP2": 204.1, "CCSD(T)": 204.2, "ZBL": 196.2, "Kr–C": 205.6, "Molière": 227.5}, {"distance_Å": 0.6, "r²SCAN": 122.0, "LDA": 120.7, "PBE0": 121.9, "ωB97M-V": 122.0, "Hartree–Fock": 123.4, "MP2": 122.1, "CCSD(T)": 122.1, "ZBL": 117.4, "Kr–C": 123.8, "Molière": 145.4}, {"distance_Å": 0.7, "r²SCAN": 76.93, "LDA": 75.84, "PBE0": 76.79, "ωB97M-V": 76.9, "Hartree–Fock": 78.03, "MP2": 77.06, "CCSD(T)": 76.99, "ZBL": 73.88, "Kr–C": 78.07, "Molière": 96.56}, {"distance_Å": 0.8, "r²SCAN": 51.34, "LDA": 50.35, "PBE0": 51.17, "ωB97M-V": 51.29, "Hartree–Fock": 52.25, "MP2": 51.49, "CCSD(T)": 51.42, "ZBL": 48.29, "Kr–C": 51.08, "Molière": 65.8}, {"distance_Å": 0.9, "r²SCAN": 35.82, "LDA": 34.89, "PBE0": 35.66, "ωB97M-V": 35.8, "Hartree–Fock": 36.71, "MP2": 36.01, "CCSD(T)": 35.95, "ZBL": 32.51, "Kr–C": 34.41, "Molière": 45.67}, {"distance_Å": 1.0, "r²SCAN": 25.65, "LDA": 24.75, "PBE0": 25.49, "ωB97M-V": 25.66, "Hartree–Fock": 26.55, "MP2": 25.85, "CCSD(T)": 25.82, "ZBL": 22.4, "Kr–C": 23.73, "Molière": 32.12}, {"distance_Å": 1.1, "r²SCAN": 18.55, "LDA": 17.72, "PBE0": 18.4, "ωB97M-V": 18.58, "Hartree–Fock": 19.41, "MP2": 18.73, "CCSD(T)": 18.72, "ZBL": 15.73, "Kr–C": 16.68, "Molière": 22.84}, {"distance_Å": 1.2, "r²SCAN": 13.42, "LDA": 12.67, "PBE0": 13.28, "ωB97M-V": 13.45, "Hartree–Fock": 14.16, "MP2": 13.55, "CCSD(T)": 13.56, "ZBL": 11.23, "Kr–C": 11.9, "Molière": 16.38}, {"distance_Å": 1.3, "r²SCAN": 9.664, "LDA": 9.003, "PBE0": 9.528, "ωB97M-V": 9.672, "Hartree–Fock": 10.27, "MP2": 9.744, "CCSD(T)": 9.764, "ZBL": 8.128, "Kr–C": 8.6, "Molière": 11.83}, {"distance_Å": 1.4, "r²SCAN": 6.914, "LDA": 6.349, "PBE0": 6.796, "ωB97M-V": 6.909, "Hartree–Fock": 7.393, "MP2": 6.959, "CCSD(T)": 6.982, "ZBL": 5.958, "Kr–C": 6.278, "Molière": 8.594}, {"distance_Å": 1.5, "r²SCAN": 4.919, "LDA": 4.444, "PBE0": 4.821, "ωB97M-V": 4.906, "Hartree–Fock": 5.29, "MP2": 4.943, "CCSD(T)": 4.964, "ZBL": 4.417, "Kr–C": 4.622, "Molière": 6.276}, {"distance_Å": 1.6, "r²SCAN": 3.486, "LDA": 3.089, "PBE0": 3.406, "ωB97M-V": 3.468, "Hartree–Fock": 3.77, "MP2": 3.498, "CCSD(T)": 3.516, "ZBL": 3.309, "Kr–C": 3.426, "Molière": 4.604}, {"distance_Å": 1.8, "r²SCAN": 1.746, "LDA": 1.473, "PBE0": 1.697, "ωB97M-V": 1.723, "Hartree–Fock": 1.912, "MP2": 1.752, "CCSD(T)": 1.762, "ZBL": 1.912, "Kr–C": 1.914, "Molière": 2.506}, {"distance_Å": 2.0, "r²SCAN": 0.891, "LDA": 0.704, "PBE0": 0.861, "ωB97M-V": 0.868, "Hartree–Fock": 0.989, "MP2": 0.899, "CCSD(T)": 0.903, "ZBL": 1.143, "Kr–C": 1.087, "Molière": 1.381}, {"distance_Å": 2.2, "r²SCAN": 0.478, "LDA": 0.35, "PBE0": 0.461, "ωB97M-V": 0.459, "Hartree–Fock": 0.54, "MP2": 0.49, "CCSD(T)": 0.49, "ZBL": 0.704, "Kr–C": 0.625, "Molière": 0.769}, {"distance_Å": 2.4, "r²SCAN": 0.28, "LDA": 0.19, "PBE0": 0.268, "ωB97M-V": 0.265, "Hartree–Fock": 0.323, "MP2": 0.294, "CCSD(T)": 0.291, "ZBL": 0.445, "Kr–C": 0.363, "Molière": 0.431}, {"distance_Å": 2.6, "r²SCAN": 0.182, "LDA": 0.115, "PBE0": 0.172, "ωB97M-V": 0.171, "Hartree–Fock": 0.214, "MP2": 0.195, "CCSD(T)": 0.192, "ZBL": 0.288, "Kr–C": 0.213, "Molière": 0.244}, {"distance_Å": 2.8, "r²SCAN": 0.13, "LDA": 0.077, "PBE0": 0.12, "ωB97M-V": 0.121, "Hartree–Fock": 0.155, "MP2": 0.141, "CCSD(T)": 0.138, "ZBL": 0.19, "Kr–C": 0.125, "Molière": 0.139}, {"distance_Å": 3.0, "r²SCAN": 0.099, "LDA": 0.054, "PBE0": 0.088, "ωB97M-V": 0.092, "Hartree–Fock": 0.12, "MP2": 0.108, "CCSD(T)": 0.104, "ZBL": 0.127, "Kr–C": 0.074, "Molière": 0.079}, {"distance_Å": 3.25, "r²SCAN": 0.074, "LDA": 0.035, "PBE0": 0.062, "ωB97M-V": 0.068, "Hartree–Fock": 0.09, "MP2": 0.078, "CCSD(T)": 0.075, "ZBL": 0.078, "Kr–C": 0.039, "Molière": 0.04}], "closest_approach": {"about": "The turning point of a head-on collision with that energy in the centre-of-mass frame, by interpolating each method's energies.", "values": [{"energy_eV": 1, "distance_Å": {"r²SCAN": 1.964, "LDA": 1.904, "PBE0": 1.955, "ωB97M-V": 1.958, "Hartree–Fock": 1.996, "MP2": 1.967, "CCSD(T)": 1.968, "ZBL": 2.054, "Kr–C": 2.03, "Molière": 2.11}, "formulas'_errors_in_%_of_r²SCAN's_distance": {"ZBL": 4.6, "Kr–C": 3.3, "Molière": 7.4}, "of_the_methods_but_Hartree–Fock": {"spread_in_%_of_r²SCAN's_distance": 3.3, "against_ZBL": "all stop the atoms closer together"}}, {"energy_eV": 3, "distance_Å": {"r²SCAN": 1.643, "LDA": 1.608, "PBE0": 1.636, "ωB97M-V": 1.641, "Hartree–Fock": 1.667, "MP2": 1.644, "CCSD(T)": 1.646, "ZBL": 1.635, "Kr–C": 1.645, "Molière": 1.74}, "formulas'_errors_in_%_of_r²SCAN's_distance": {"ZBL": -0.5, "Kr–C": 0.1, "Molière": 5.9}, "of_the_methods_but_Hartree–Fock": {"spread_in_%_of_r²SCAN's_distance": 2.3, "against_ZBL": "they disagree on the sign"}}, {"energy_eV": 10, "distance_Å": {"r²SCAN": 1.29, "LDA": 1.269, "PBE0": 1.286, "ωB97M-V": 1.29, "Hartree–Fock": 1.308, "MP2": 1.292, "CCSD(T)": 1.293, "ZBL": 1.235, "Kr–C": 1.253, "Molière": 1.352}, "formulas'_errors_in_%_of_r²SCAN's_distance": {"ZBL": -4.2, "Kr–C": -2.8, "Molière": 4.9}, "of_the_methods_but_Hartree–Fock": {"spread_in_%_of_r²SCAN's_distance": 1.8, "against_ZBL": "all stop the atoms farther apart"}}, {"energy_eV": 30, "distance_Å": {"r²SCAN": 0.952, "LDA": 0.943, "PBE0": 0.951, "ωB97M-V": 0.952, "Hartree–Fock": 0.962, "MP2": 0.955, "CCSD(T)": 0.954, "ZBL": 0.921, "Kr–C": 0.936, "Molière": 1.02}, "formulas'_errors_in_%_of_r²SCAN's_distance": {"ZBL": -3.3, "Kr–C": -1.7, "Molière": 7.1}, "of_the_methods_but_Hartree–Fock": {"spread_in_%_of_r²SCAN's_distance": 1.2, "against_ZBL": "all stop the atoms farther apart"}}, {"energy_eV": 100, "distance_Å": {"r²SCAN": 0.642, "LDA": 0.639, "PBE0": 0.641, "ωB97M-V": 0.642, "Hartree–Fock": 0.644, "MP2": 0.642, "CCSD(T)": 0.642, "ZBL": 0.634, "Kr–C": 0.645, "Molière": 0.691}, "formulas'_errors_in_%_of_r²SCAN's_distance": {"ZBL": -1.3, "Kr–C": 0.5, "Molière": 7.7}, "of_the_methods_but_Hartree–Fock": {"spread_in_%_of_r²SCAN's_distance": 0.4, "against_ZBL": "all stop the atoms farther apart"}}, {"energy_eV": 300, "distance_Å": {"r²SCAN": 0.4294, "LDA": 0.4282, "PBE0": 0.4293, "ωB97M-V": 0.4295, "Hartree–Fock": 0.4308, "MP2": 0.4295, "CCSD(T)": 0.4296, "ZBL": 0.4257, "Kr–C": 0.4324, "Molière": 0.4437}, "formulas'_errors_in_%_of_r²SCAN's_distance": {"ZBL": -0.9, "Kr–C": 0.7, "Molière": 3.3}, "of_the_methods_but_Hartree–Fock": {"spread_in_%_of_r²SCAN's_distance": 0.3, "against_ZBL": "all stop the atoms farther apart"}}, {"energy_eV": 1000, "distance_Å": {"r²SCAN": 0.2453, "LDA": 0.2451, "PBE0": 0.2452, "ωB97M-V": 0.2452, "Hartree–Fock": 0.2454, "MP2": 0.2452, "CCSD(T)": 0.2452, "ZBL": 0.2537, "Kr–C": 0.2547, "Molière": 0.2512}, "formulas'_errors_in_%_of_r²SCAN's_distance": {"ZBL": 3.5, "Kr–C": 3.8, "Molière": 2.4}, "of_the_methods_but_Hartree–Fock": {"spread_in_%_of_r²SCAN's_distance": 0.1, "against_ZBL": "all stop the atoms closer together"}}, {"energy_eV": 3000, "distance_Å": {"r²SCAN": 0.1396, "LDA": 0.1395, "PBE0": 0.1396, "ωB97M-V": 0.1396, "Hartree–Fock": 0.1396, "MP2": 0.1396, "CCSD(T)": 0.1396, "ZBL": 0.1425, "Kr–C": 0.1422, "Molière": 0.1386}, "formulas'_errors_in_%_of_r²SCAN's_distance": {"ZBL": 2.1, "Kr–C": 1.9, "Molière": -0.7}, "of_the_methods_but_Hartree–Fock": {"spread_in_%_of_r²SCAN's_distance": 0.0, "against_ZBL": "all stop the atoms closer together"}}]}, "momentum_transfer_cross_section": {"about": "The classical scattering integral of 1 − cos θ over the impact area, at that energy in the centre-of-mass frame, by our own quadrature. A calculated curve counts only where it's positive, so the pair's attraction is left out. The nuclear stopping is the energy that the moving atom loses to one at rest, integrated over the impact area, and so is that area times half its loss in a head-on collision. It's for the elements' mean masses, and leaves out electronic stopping.", "values": [{"energy_eV": 100, "area_Å²": {"r²SCAN": 1.69, "LDA": 1.67, "PBE0": 1.69, "ωB97M-V": 1.69, "Hartree–Fock": 1.71, "MP2": 1.69, "CCSD(T)": 1.69, "ZBL": 1.62, "Kr–C": 1.68, "Molière": 1.97}, "formulas'_errors_in_%_of_r²SCAN's_area": {"ZBL": -4.0, "Kr–C": -0.5, "Molière": 16.8}, "nuclear_stopping": {"He on Rb": {"energy_in_the_laboratory_eV": 105, "eV_Å²": {"r²SCAN": 15.1, "ZBL": 14.5}}, "Rb on He": {"energy_in_the_laboratory_eV": 2235, "eV_Å²": {"r²SCAN": 323.0, "ZBL": 310.0}}}}, {"energy_eV": 300, "area_Å²": {"r²SCAN": 0.792, "LDA": 0.788, "PBE0": 0.792, "ωB97M-V": 0.793, "Hartree–Fock": 0.798, "MP2": 0.793, "CCSD(T)": 0.793, "ZBL": 0.771, "Kr–C": 0.799, "Molière": 0.882}, "formulas'_errors_in_%_of_r²SCAN's_area": {"ZBL": -2.7, "Kr–C": 0.8, "Molière": 11.3}, "nuclear_stopping": {"He on Rb": {"energy_in_the_laboratory_eV": 314, "eV_Å²": {"r²SCAN": 21.3, "ZBL": 20.7}}, "Rb on He": {"energy_in_the_laboratory_eV": 6706, "eV_Å²": {"r²SCAN": 454.0, "ZBL": 442.0}}}}, {"energy_eV": 1000, "area_Å²": {"r²SCAN": 0.288, "LDA": 0.287, "PBE0": 0.288, "ωB97M-V": 0.288, "Hartree–Fock": 0.289, "MP2": 0.288, "CCSD(T)": 0.288, "ZBL": 0.298, "Kr–C": 0.304, "Molière": 0.307}, "formulas'_errors_in_%_of_r²SCAN's_area": {"ZBL": 3.2, "Kr–C": 5.3, "Molière": 6.3}, "nuclear_stopping": {"He on Rb": {"energy_in_the_laboratory_eV": 1047, "eV_Å²": {"r²SCAN": 25.8, "ZBL": 26.6}}, "Rb on He": {"energy_in_the_laboratory_eV": 22353, "eV_Å²": {"r²SCAN": 551.0, "ZBL": 569.0}}}}, {"energy_eV": 3000, "area_Å²": {"r²SCAN": 0.0998, "LDA": 0.0997, "PBE0": 0.0998, "ωB97M-V": 0.0998, "Hartree–Fock": 0.0999, "MP2": 0.0998, "CCSD(T)": 0.0998, "ZBL": 0.105, "Kr–C": 0.106, "Molière": 0.102}, "formulas'_errors_in_%_of_r²SCAN's_area": {"ZBL": 5.6, "Kr–C": 5.8, "Molière": 2.1}, "nuclear_stopping": {"He on Rb": {"energy_in_the_laboratory_eV": 3140, "eV_Å²": {"r²SCAN": 26.8, "ZBL": 28.3}}, "Rb on He": {"energy_in_the_laboratory_eV": 67059, "eV_Å²": {"r²SCAN": 572.0, "ZBL": 604.0}}}}]}, "electronic_states": {"about": "In r²SCAN. The screening is the energy as a share of the bare nuclei's repulsion. The spin is the excess of electrons with one spin over those with the other, or 2S. Where S² is well over S(S + 1), the determinant mixes several spin states, and its spin needn't be the true ground state's. Other methods' spins are given where their lowest configuration's differs. A dipole is positive if the second atom's end is. The next configuration's energy is over the lowest's, and is given only where one that was run lies within 1 eV. It has to differ in its numbers of σ, π, δ or φ electrons, or of doubly filled orbitals.", "values": [{"distance_Å": 0.07, "screening": 0.585, "electrons": "19 σ, 16 π, 4 δ", "spin": 1, "S²": 0.76, "highest_filled_level_eV": -3.75, "dipole_D": 0.93, "next_configuration_eV": 0.16, "starts_tried": 18}, {"distance_Å": 0.1, "screening": 0.49, "electrons": "19 σ, 16 π, 4 δ", "spin": 1, "S²": 0.76, "highest_filled_level_eV": -3.7, "dipole_D": 0.87, "next_configuration_eV": 0.4, "starts_tried": 14}, {"distance_Å": 0.125, "screening": 0.426, "electrons": "19 σ, 16 π, 4 δ", "spin": 1, "S²": 0.76, "highest_filled_level_eV": -3.63, "dipole_D": 0.71, "next_configuration_eV": 0.71, "starts_tried": 14}, {"distance_Å": 0.15, "screening": 0.371, "electrons": "19 σ, 16 π, 4 δ", "spin": 1, "S²": 0.76, "highest_filled_level_eV": -3.53, "dipole_D": 0.57, "next_configuration_eV": 0.88, "starts_tried": 14}, {"distance_Å": 0.2, "screening": 0.285, "electrons": "19 σ, 16 π, 4 δ", "spin": 1, "S²": 0.76, "highest_filled_level_eV": -3.53, "dipole_D": 0.56, "next_configuration_eV": 0.75, "starts_tried": 14}, {"distance_Å": 0.25, "screening": 0.226, "electrons": "19 σ, 16 π, 4 δ", "spin": 1, "S²": 0.76, "highest_filled_level_eV": -3.6, "dipole_D": 0.71, "next_configuration_eV": 0.58, "starts_tried": 14}, {"distance_Å": 0.3, "screening": 0.185, "electrons": "19 σ, 16 π, 4 δ", "spin": 1, "S²": 0.76, "highest_filled_level_eV": -3.61, "dipole_D": 0.84, "next_configuration_eV": 0.52, "starts_tried": 14}, {"distance_Å": 0.35, "screening": 0.156, "electrons": "19 σ, 16 π, 4 δ", "spin": 1, "S²": 0.76, "highest_filled_level_eV": -3.47, "dipole_D": 0.83, "next_configuration_eV": 0.67, "starts_tried": 14}, {"distance_Å": 0.4, "screening": 0.133, "electrons": "19 σ, 16 π, 4 δ", "spin": 1, "S²": 0.76, "highest_filled_level_eV": -3.24, "dipole_D": 0.59, "next_configuration_eV": 0.92, "starts_tried": 14}, {"distance_Å": 0.45, "screening": 0.113, "electrons": "19 σ, 16 π, 4 δ", "spin": 1, "S²": 0.76, "highest_filled_level_eV": -3.05, "dipole_D": 0.36, "starts_tried": 10}, {"distance_Å": 0.5, "screening": 0.0957, "electrons": "19 σ, 16 π, 4 δ", "spin": 1, "S²": 0.76, "highest_filled_level_eV": -2.95, "dipole_D": 0.35, "starts_tried": 10}, {"distance_Å": 0.6, "screening": 0.0687, "electrons": "19 σ, 16 π, 4 δ", "spin": 1, "S²": 0.76, "highest_filled_level_eV": -2.93, "dipole_D": 0.92, "starts_tried": 8}, {"distance_Å": 0.7, "screening": 0.0505, "electrons": "19 σ, 16 π, 4 δ", "spin": 1, "S²": 0.76, "highest_filled_level_eV": -3.01, "dipole_D": 1.62, "starts_tried": 8}, {"distance_Å": 0.8, "screening": 0.0385, "electrons": "19 σ, 16 π, 4 δ", "spin": 1, "S²": 0.75, "highest_filled_level_eV": -3.07, "dipole_D": 1.98, "starts_tried": 6}, {"distance_Å": 0.9, "screening": 0.0303, "electrons": "19 σ, 16 π, 4 δ", "spin": 1, "S²": 0.75, "highest_filled_level_eV": -3.01, "dipole_D": 2.15, "starts_tried": 8}, {"distance_Å": 1.0, "screening": 0.0241, "electrons": "19 σ, 16 π, 4 δ", "spin": 1, "S²": 0.75, "highest_filled_level_eV": -2.83, "dipole_D": 2.33, "starts_tried": 8}, {"distance_Å": 1.1, "screening": 0.0192, "electrons": "19 σ, 16 π, 4 δ", "spin": 1, "S²": 0.75, "highest_filled_level_eV": -2.66, "dipole_D": 2.26, "starts_tried": 8}, {"distance_Å": 1.2, "screening": 0.0151, "electrons": "19 σ, 16 π, 4 δ", "spin": 1, "S²": 0.75, "highest_filled_level_eV": -2.53, "dipole_D": 1.88, "starts_tried": 8}, {"distance_Å": 1.3, "screening": 0.0118, "electrons": "19 σ, 16 π, 4 δ", "spin": 1, "S²": 0.75, "highest_filled_level_eV": -2.45, "dipole_D": 1.29, "starts_tried": 8}, {"distance_Å": 1.4, "screening": 0.00908, "electrons": "19 σ, 16 π, 4 δ", "spin": 1, "S²": 0.75, "highest_filled_level_eV": -2.4, "dipole_D": 0.64, "starts_tried": 8}, {"distance_Å": 1.5, "screening": 0.00692, "electrons": "19 σ, 16 π, 4 δ", "spin": 1, "S²": 0.75, "highest_filled_level_eV": -2.36, "dipole_D": 0.03, "starts_tried": 8}, {"distance_Å": 1.6, "screening": 0.00523, "electrons": "19 σ, 16 π, 4 δ", "spin": 1, "S²": 0.75, "highest_filled_level_eV": -2.34, "dipole_D": -0.51, "starts_tried": 8}, {"distance_Å": 1.8, "screening": 0.00295, "electrons": "19 σ, 16 π, 4 δ", "spin": 1, "S²": 0.75, "highest_filled_level_eV": -2.31, "dipole_D": -1.33, "starts_tried": 8}, {"distance_Å": 2.0, "screening": 0.00167, "electrons": "19 σ, 16 π, 4 δ", "spin": 1, "S²": 0.75, "highest_filled_level_eV": -2.31, "dipole_D": -1.78, "starts_tried": 8}, {"distance_Å": 2.2, "screening": 0.000987, "electrons": "19 σ, 16 π, 4 δ", "spin": 1, "S²": 0.75, "highest_filled_level_eV": -2.31, "dipole_D": -1.96, "starts_tried": 8}, {"distance_Å": 2.4, "screening": 0.00063, "electrons": "19 σ, 16 π, 4 δ", "spin": 1, "S²": 0.75, "highest_filled_level_eV": -2.32, "dipole_D": -1.99, "starts_tried": 8}, {"distance_Å": 2.6, "screening": 0.000444, "electrons": "19 σ, 16 π, 4 δ", "spin": 1, "S²": 0.75, "highest_filled_level_eV": -2.34, "dipole_D": -1.91, "starts_tried": 8}, {"distance_Å": 2.8, "screening": 0.000342, "electrons": "19 σ, 16 π, 4 δ", "spin": 1, "S²": 0.75, "highest_filled_level_eV": -2.36, "dipole_D": -1.77, "starts_tried": 8}, {"distance_Å": 3.0, "screening": 0.000279, "electrons": "19 σ, 16 π, 4 δ", "spin": 1, "S²": 0.75, "highest_filled_level_eV": -2.38, "dipole_D": -1.59, "starts_tried": 8}, {"distance_Å": 3.25, "screening": 0.000224, "electrons": "19 σ, 16 π, 4 δ", "spin": 1, "S²": 0.75, "highest_filled_level_eV": -2.4, "dipole_D": -1.35, "starts_tried": 8}]}, "convergence_with_the_basis": [{"distance_Å": 0.15, "r²SCAN_eV": {"double_zeta": 2640.2, "triple_zeta": 2635.9, "quadruple_zeta": 2635.2}, "triple_over_quadruple_in_%": 0.0}, {"distance_Å": 0.45, "r²SCAN_eV": {"double_zeta": 268.7, "triple_zeta": 267.7, "quadruple_zeta": 267.3}, "triple_over_quadruple_in_%": 0.1}, {"distance_Å": 1.0, "r²SCAN_eV": {"double_zeta": 25.8, "triple_zeta": 25.65, "quadruple_zeta": 25.62}, "triple_over_quadruple_in_%": 0.1}, {"distance_Å": 1.6, "r²SCAN_eV": {"double_zeta": 3.492, "triple_zeta": 3.486, "quadruple_zeta": 3.481}, "triple_over_quadruple_in_%": 0.1}], "against_VASP": {"about": "How close VASP's PAW files can come. These are other runs than those above: r²SCAN without spin and with Fermi smearing of 0.3 eV, for the pair and its atoms, so that both codes treat spin and occupations alike. The values are free energies. VASP had its PBE-made files, a cubic box of 11 Å and the stated cutoff. Its error is against PySCF with all electrons, and includes those of its frozen cores, its overlapping spheres, its cutoff and its box, and that of PySCF's basis. The box's reached 3.5% in tests with Cs, at 3 eV. VASP's error is given as a percentage only where the all-electron repulsion is over 3 eV. A null is a run that didn't converge or finish, as VASP's may not where its spheres overlap far.", "values": [{"distance_Å": 0.45, "all_electrons_eV": 267.8, "VASP_eV": {"He and Rb_pv at 400 eV": 217.0, "He and Rb_sv at 400 eV": 202.1, "He_GW and Rb_sv_GW at 900 eV": null}, "error_in_%": {"He and Rb_pv at 400 eV": -19.0, "He and Rb_sv at 400 eV": -24.5}}, {"distance_Å": 0.5, "all_electrons_eV": 204.1, "VASP_eV": {"He and Rb_pv at 400 eV": 178.4, "He and Rb_sv at 400 eV": 165.0, "He_GW and Rb_sv_GW at 900 eV": null}, "error_in_%": {"He and Rb_pv at 400 eV": -12.6, "He and Rb_sv at 400 eV": -19.2}}, {"distance_Å": 0.6, "all_electrons_eV": 122.1, "VASP_eV": {"He and Rb_pv at 400 eV": 123.8, "He and Rb_sv at 400 eV": 116.0, "He_GW and Rb_sv_GW at 900 eV": 114.0}, "error_in_%": {"He and Rb_pv at 400 eV": 1.4, "He and Rb_sv at 400 eV": -5.0, "He_GW and Rb_sv_GW at 900 eV": -6.6}}, {"distance_Å": 0.7, "all_electrons_eV": 77.05, "VASP_eV": {"He and Rb_pv at 400 eV": 88.22, "He and Rb_sv at 400 eV": 84.0, "He_GW and Rb_sv_GW at 900 eV": 79.33}, "error_in_%": {"He and Rb_pv at 400 eV": 14.5, "He and Rb_sv at 400 eV": 9.0, "He_GW and Rb_sv_GW at 900 eV": 3.0}}, {"distance_Å": 0.8, "all_electrons_eV": 51.46, "VASP_eV": {"He and Rb_pv at 400 eV": 63.95, "He and Rb_sv at 400 eV": 60.43, "He_GW and Rb_sv_GW at 900 eV": 54.78}, "error_in_%": {"He and Rb_pv at 400 eV": 24.3, "He and Rb_sv at 400 eV": 17.4, "He_GW and Rb_sv_GW at 900 eV": 6.5}}, {"distance_Å": 0.9, "all_electrons_eV": 35.94, "VASP_eV": {"He and Rb_pv at 400 eV": 46.68, "He and Rb_sv at 400 eV": 42.69, "He_GW and Rb_sv_GW at 900 eV": 38.11}, "error_in_%": {"He and Rb_pv at 400 eV": 29.9, "He and Rb_sv at 400 eV": 18.8, "He_GW and Rb_sv_GW at 900 eV": 6.0}}, {"distance_Å": 1.0, "all_electrons_eV": 25.73, "VASP_eV": {"He and Rb_pv at 400 eV": 34.07, "He and Rb_sv at 400 eV": 29.78, "He_GW and Rb_sv_GW at 900 eV": 26.7}, "error_in_%": {"He and Rb_pv at 400 eV": 32.4, "He and Rb_sv at 400 eV": 15.7, "He_GW and Rb_sv_GW at 900 eV": 3.8}}, {"distance_Å": 1.1, "all_electrons_eV": 18.6, "VASP_eV": {"He and Rb_pv at 400 eV": 24.7, "He and Rb_sv at 400 eV": 20.69, "He_GW and Rb_sv_GW at 900 eV": 18.81}, "error_in_%": {"He and Rb_pv at 400 eV": 32.8, "He and Rb_sv at 400 eV": 11.2, "He_GW and Rb_sv_GW at 900 eV": 1.1}}, {"distance_Å": 1.2, "all_electrons_eV": 13.45, "VASP_eV": {"He and Rb_pv at 400 eV": 17.7, "He and Rb_sv at 400 eV": 14.41, "He_GW and Rb_sv_GW at 900 eV": 13.36}, "error_in_%": {"He and Rb_pv at 400 eV": 31.6, "He and Rb_sv at 400 eV": 7.2, "He_GW and Rb_sv_GW at 900 eV": -0.6}}, {"distance_Å": 1.3, "all_electrons_eV": 9.668, "VASP_eV": {"He and Rb_pv at 400 eV": 12.51, "He and Rb_sv at 400 eV": 10.12, "He_GW and Rb_sv_GW at 900 eV": 9.557}, "error_in_%": {"He and Rb_pv at 400 eV": 29.4, "He and Rb_sv at 400 eV": 4.6, "He_GW and Rb_sv_GW at 900 eV": -1.2}}, {"distance_Å": 1.4, "all_electrons_eV": 6.906, "VASP_eV": {"He and Rb_pv at 400 eV": 8.736, "He and Rb_sv at 400 eV": 7.128, "He_GW and Rb_sv_GW at 900 eV": 6.845}, "error_in_%": {"He and Rb_pv at 400 eV": 26.5, "He and Rb_sv at 400 eV": 3.2, "He_GW and Rb_sv_GW at 900 eV": -0.9}}, {"distance_Å": 1.5, "all_electrons_eV": 4.903, "VASP_eV": {"He and Rb_pv at 400 eV": 6.053, "He and Rb_sv at 400 eV": 5.017, "He_GW and Rb_sv_GW at 900 eV": 4.878}, "error_in_%": {"He and Rb_pv at 400 eV": 23.5, "He and Rb_sv at 400 eV": 2.3, "He_GW and Rb_sv_GW at 900 eV": -0.5}}, {"distance_Å": 1.6, "all_electrons_eV": 3.465, "VASP_eV": {"He and Rb_pv at 400 eV": 4.176, "He and Rb_sv at 400 eV": 3.521, "He_GW and Rb_sv_GW at 900 eV": 3.453}, "error_in_%": {"He and Rb_pv at 400 eV": 20.5, "He and Rb_sv at 400 eV": 1.6, "He_GW and Rb_sv_GW at 900 eV": -0.4}}]}, "run_times": ["a free atom's levels in PySCF, in r²SCAN and then Hartree–Fock, to choose its frozen core, 2 runs (1 atoms): 2 to 5 s each on 16 vCPUs (AMD EPYC).", "all-electron runs of a free atom in PySCF: a search of its configurations in r²SCAN, and then LDA, PBE0, ωB97M-V, Hartree–Fock, MP2 and CCSD(T), 2 runs (1 atoms): 6 to 52 s each on 16 vCPUs (AMD EPYC).", "all-electron runs of the pair at each distance in PySCF: a search of its configurations in r²SCAN, and then LDA, PBE0, ωB97M-V, Hartree–Fock, MP2 and CCSD(T) (2 atoms): 2,455 s on 16 vCPUs (Intel Xeon).", "a search of the pair's configurations, in all-electron Hartree–Fock in PySCF (2 atoms): 110 s on 16 vCPUs (AMD EPYC).", "all-electron r²SCAN single points without spin in PySCF, of the pair and its atoms (2 atoms): 27 s on 16 vCPUs (AMD EPYC)."]}